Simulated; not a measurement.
{"formula": "BaCu2Au3", "space_group": "P6/mmm", "property": "electric field gradients and quadrupole couplings", "method": {"name": "r²SCAN", "program": "dft", "known_error": "These runs use's own PAW data, which differ from the ground state's."}, "notes": ["The gradients are for atoms at rest. Vzz is the tensor's principal value of largest size. A coupling is the size of eQVzz/h, for the isotope's tabulated quadrupole moment Q (Stone, IAEA, INDC(NDS)-0833, 2021).", "Spin–orbit coupling is left out, which can move the gradients at and beside Au. In our tests it moved some heavy elements' by next to nothing, and Bi's in Bi₂Se₃ by over half."], "caution": "Some of these results are doubtful; see the notes after them.", "values": {"sites": {"Ba": {"Vzz_1e21_V_per_m2": 12.6, "asymmetry": 0.0, "isotope": "137Ba", "quadrupole_coupling_size_MHz": 72.1, "highest_NQR_line_MHz": 36.1}, "Cu": {"Vzz_1e21_V_per_m2": -2.53, "asymmetry": 0.0, "isotope": "63Cu", "quadrupole_coupling_size_MHz": 13.5, "highest_NQR_line_MHz": 6.74}, "Au": {"Vzz_1e21_V_per_m2": 23.4, "asymmetry": 0.63, "Vzz_axis": "at right angles to c", "isotope": "197Au", "quadrupole_coupling_size_MHz": 310, "highest_NQR_line_MHz": 165}}}, "structure": {"cell": {"a": 5.839, "c": 4.065}, "sites": [["Ba", "1a", 0, 0, 0], ["Cu", "2c", "1/3", "2/3", 0], ["Au", "3g", 0.5, 0, 0.5]], "relaxed_in": "r²SCAN", "starting_structure": "a calculated one from the Alexandria database"}, "ground_state": {"method": "r²SCAN", "program": "dft", "energy_above_hull_meV_per_atom": 75, "magnetic_order": "none"}, "notes_on_the_results": {"notes": ["By Löwdin's projections in the DFT code, Au's d orbitals hold 9.73 electrons, and dxy + dx²−y² − (dxz + dyz)/2 − dz² is −0.01, with z along the axis of Vzz. These counts move charge from anions to cations, so they compare only between sites with like neighbours, and to about 0.03 electron. A positive imbalance makes Vzz more positive, but uneven p orbitals, which aren't counted, often outweigh it.", "The gradient at Au is less sure than the known error says. Those of linear gold(I) were 11 to 38% too small, and those of square-planar gold(III) up to 1.9 mm/s off, most of all where the measured one is near zero.", "At Ba and Cu, a coarser mesh of k-points may change the gradient by up to a quarter, or by 0.04 × 10²¹ V/m² where it is small."]}, "run_times": {"this_property": ["r²SCAN single point with electric field gradients (6 atoms, 3,920 k-points): 78 s on 4 vCPUs (Intel Xeon).", "r²SCAN single point with electric field gradients on a coarser k-mesh as a check (6 atoms, 1,936 k-points): 23 s on 4 vCPUs (Intel Xeon).", "r²SCAN single point (6 atoms, 972 k-points): 21 s on 4 vCPUs (AMD EPYC).", "Together these used 8.1 vCPU-minutes."]}}